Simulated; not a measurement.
{"formula": "C8H17BrN2", "space_group": "P2_1", "property": "band gap", "method": {"name": "HSE06, without phonons or spin–orbit coupling, but for the values that name the coupling", "program": "dft", "known_error": "In our tests on crystals of molecules or rare-gas atoms, HSE06's gap was 2 to 4.6 eV narrower than our G₀W₀'s and 3.8 narrower than one measured band gap, though 0.3 above one edge of absorption."}, "notes": ["Coordinates of k are in the reciprocal axes of the conventional cell."], "structure": {"cell": {"a": 6.705, "b": 11.065, "c": 6.657, "beta": 109.99}, "sites": [["C", "2a", 0.0076, 0, 0.3755], ["C", "2a", 0.0057, 0.3301, 0.8651], ["C", "2a", 0.0619, 0.2392, 0.718], ["C", "2a", 0.121, 0.4128, 0.5367], ["C", "2a", 0.2048, 0.8051, 0.6009], ["C", "2a", 0.2244, 0.0034, 0.1389], ["C", "2a", 0.3087, 0.8622, 0.4498], ["C", "2a", 0.3303, 0.118, 0.2476], ["H", "2a", 0.039, 0.6594, 0.3015], ["H", "2a", 0.0838, 0.7872, 0.0448], ["H", "2a", 0.122, 0.0529, 0.5002], ["H", "2a", 0.0933, 0.5596, 0.7482], ["H", "2a", 0.0886, 0.0239, -0.004], ["H", "2a", 0.1298, 0.447, 0.3858], ["H", "2a", 0.1433, 0.3781, 0.9726], ["H", "2a", 0.228, 0.2115, 0.7867], ["H", "2a", 0.2182, 0.1807, 0.2782], ["H", "2a", 0.2337, 0.8612, 0.7431], ["H", "2a", 0.2741, 0.7166, 0.6533], ["H", "2a", 0.2834, 0.4048, 0.649], ["H", "2a", 0.3352, 0.9464, 0.0937], ["H", "2a", 0.3754, 0.7943, 0.3715], ["H", "2a", 0.402, 0.1601, 0.1406], ["H", "2a", 0.4278, 0.929, 0.5333], ["H", "2a", 0.4561, 0.1001, 0.3999], ["N", "2a", 0.0249, 0.2922, 0.506], ["N", "2a", 0.1361, 0.9255, 0.2742], ["Br", "2a", 0.3845, 0.5833, 0.142]], "relaxed_in": "r²SCAN+rVV10", "starting_structure": "a measured one from the Crystallography Open Database"}, "values": {"band_gap_eV": 6.09, "gap_type": "indirect", "valence_top_at": "zone-boundary point k = (0.5, 0, 0)", "conduction_bottom_at": "Γ", "least_direct_gap_eV": 6.14, "least_direct_gap_at": "Γ", "band_gap_with_spin_orbit_eV": 6.05}, "ground_state": {"method": "r²SCAN+rVV10", "program": "dft", "energy_above_hull_meV_per_atom": 142, "band_gap_eV": 5.14, "magnetic_order": "none"}, "notes_on_the_results": {"notes": ["The gap with spin–orbit coupling is HSE06's, less the 0.04 eV that the coupling takes from the gap in r²SCAN on this structure."]}, "run_times": {"this_property": ["HSE06 single point with band energies (56 atoms, 12 k-points, bands at 7 k-points): 23 s on 16 vCPUs (AMD EPYC).", "r²SCAN single point (56 atoms, 18 k-points): 25 s on 4 vCPUs (AMD EPYC).", "r²SCAN single point (56 atoms, 90 k-points): 19 s on 16 vCPUs (AMD EPYC).", "r²SCAN single point with band energies, 3 runs (56 atoms, 18 k-points): from 11 s (bands at 20 k-points) to 28 s (bands at 82 k-points) on 16 vCPUs (AMD EPYC), summing to 56 s.", "r²SCAN+SOC single point with band energies (56 atoms, 18 k-points, with a search for the band edges over many further k-points): 90 s on 16 vCPUs (AMD EPYC).", "Together these used 52 vCPU-minutes.", "Of these, the runs added for a study of the band edges with spin–orbit coupling (methods run: r²SCAN, r²SCAN+SOC) used 46 vCPU-minutes.", "A calculation may also rest on runs that weren't added for it."]}}